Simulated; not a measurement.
{"formula": "RbSr2IO6", "space_group": "R-3", "property": "electric field gradients and quadrupole couplings", "method": {"name": "r²SCAN", "program": "dft", "known_error": "In our tests on 74 crystals, 83 quadrupole couplings of various elements lay typically 10% from the measured ones, and within 25% four times in five, though small ones can be far off."}, "notes": ["The gradients are for atoms at rest. Vzz is the tensor's principal value of largest size. A coupling is the size of eQVzz/h, for the isotope's tabulated quadrupole moment Q (Stone, IAEA, INDC(NDS)-0833, 2021).", "Spin–orbit coupling is left out, which can move the gradients at and beside I. In our tests it moved some heavy elements' by next to nothing, and Bi's in Bi₂Se₃ by over half.", "The remaining notes are on the crystal's structure and ground state.", "The gap in r²SCAN is typically 20 to 30% too narrow, by our tests."], "values": {"sites": {"Rb": {"Vzz_1e21_V_per_m2": 4.59, "asymmetry": 0.0, "isotope": "87Rb", "quadrupole_coupling_size_MHz": 14.8, "highest_NQR_line_MHz": 7.41}, "Sr": {"Vzz_1e21_V_per_m2": 5.85, "asymmetry": 0.0, "isotope": "87Sr", "quadrupole_coupling_size_MHz": 43.1, "highest_NQR_line_MHz": 7.19}, "I": {"Vzz_1e21_V_per_m2": -0.47, "asymmetry": 0.0, "Vzz_axis": "along c", "isotope": "127I", "quadrupole_coupling_size_MHz": 7.9, "highest_NQR_line_MHz": 2.37}, "O": {"Vzz_1e21_V_per_m2": 13.8, "asymmetry": 0.14, "isotope": "17O", "quadrupole_coupling_size_MHz": 8.56, "highest_NQR_line_MHz": 2.56}}}, "structure": {"cell": {"a": 6.297, "c": 14.43}, "sites": [["Rb", "3a", 0, 0, 0], ["Sr", "6c", 0, 0, 0.2707], ["I", "3b", 0, 0, 0.5], ["O", "18f", -0.0025, 0.2411, 0.423]], "relaxed_in": "r²SCAN", "starting_structure": "a calculated one from the Alexandria database"}, "ground_state": {"method": "r²SCAN", "program": "dft", "energy_above_hull_meV_per_atom": 32, "magnetic_order": "none"}, "notes_on_the_results": {"notes": ["By Löwdin's projections, I's p orbital along the axis of Vzz holds 0.83 electrons, and the two across it 0.83 each on average. These counts move charge from anions to cations, so they compare only between sites with like neighbours, and to about 0.03 electron. In our tests an imbalance of under 0.2 electron followed the gradient poorly.", "The remaining notes are on the crystal's structure and ground state.", "The crystal lies 32 meV per atom above another structure of this formula, one built by analogy with a form of NaSr₂IO₆, in space group P2_1/c."]}, "run_times": {"this_property": ["r²SCAN single point with electric field gradients (10 atoms, 6×6×6 k-mesh): 12 s on 4 vCPUs (Intel Xeon).", "r²SCAN single point (10 atoms, 6×6×6 k-mesh): 25 s on 4 vCPUs (Intel Xeon).", "Together these used 2.5 vCPU-minutes."]}}